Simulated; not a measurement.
{"formula": "Sc4Ti2Ge3C3", "space_group": "C2/c", "property": "relaxed structure and formation energy", "method": {"name": "r²SCAN", "program": "dft", "known_error": "On alloys and other crystals with few anions or none in our tests, it missed measured formation enthalpies by 0.05 eV per atom and volumes by 1.5% on average. Its competing phases and elements may have used any of our builds. Put on one zero, their energies agreed within 0.13 meV per atom in nine of ten, but about one magnetic run in fifty ended in another state."}, "notes": ["A learned potential took the relaxation's first steps, and DFT finished it. No distortion of lower symmetry was looked for, except any that an order of spins or orbitals brings, so the crystal may be unstable against one.", "The hull is built from a list of measured and predicted phases of these elements, in the same method. Most of those were relaxed by a learned potential and then loosely by DFT, which in a few left the potential's cell as it was.", "In our tests the cohesive energies of 22 transition metals missed by 0.4 eV per atom on average, and a compound carries its elements' errors in proportion.", "The states at the Fermi level are averaged over about 0.1 eV.", "A label such as Sc1 counts that element's sites, in the structure's order.", "Our list of phases has no other structure of this formula, so none was compared."], "values": {"formation_energy_eV_per_atom": -0.839, "energy_above_hull_meV_per_atom": 46, "cohesive_energy_eV_per_atom": 5.84, "band_gap_eV": 0.0, "states_at_fermi_level_per_eV_per_atom": 0.41, "unenhanced_sommerfeld_coefficient_mJ_per_K2_per_mol_of_atoms": 0.97, "density_g_per_cm3": 4.77, "volume_Å3_per_atom": 15.37, "magnetic_order": "none", "dimensions_of_bonding": 3, "is_polar": false, "nearest_neighbours_Å": {"Ti–C": 2.1, "Sc–C": 2.29, "Ge–Ge": 2.68}, "neighbours": {"Sc1 and Sc2": "3 C at 2.29 to 2.32 Å, 3 Ge at 2.90 to 2.94 Å, 4 Ti at 3.01 to 3.32 Å and 5 Sc at 3.17 to 3.31 Å", "Ti": "3 C (2 at 2.10 and 1 at 2.12 Å), 3 Ge (1 at 2.76 and 2 at 2.77 Å), 1 Ti at 2.86 Å and 8 Sc (2 at 3.01, 4 at 3.24 and 2 at 3.32 Å)", "Ge1 and Ge2": "2 Ge at 2.68 Å, 2 Ti at 2.76 to 2.77 Å and 4 Sc at 2.90 to 2.94 Å", "C1": "2 Ti at 2.12 Å and 4 Sc at 2.29 Å [CTi₂Sc₄ octahedron, angles 86 to 94°]", "C2": "2 Ti at 2.10 Å and 4 Sc (2 at 2.29 and 2 at 2.32 Å) [CTi₂Sc₄ octahedron, angles 86 to 98°]"}, "lowest_mixture_of_other_formulas": [{"formula": "TiC", "space_group": "Fm-3m", "share_of_atoms": 0.333, "formation_energy_eV_per_atom": -0.98, "structure_is_from": "the Materials Project"}, {"formula": "ScGe", "space_group": "Cmcm", "share_of_atoms": 0.333, "formation_energy_eV_per_atom": -0.895, "structure_is_from": "the Materials Project"}, {"formula": "Sc4Ge2C", "space_group": "I4/mmm", "share_of_atoms": 0.292, "formation_energy_eV_per_atom": -0.89, "structure_is_from": "OQMD"}, {"formula": "C", "share_of_atoms": 0.042}], "energy_above_that_mixture_meV_per_atom": 46}, "structure": {"cell": {"a": 9.77, "b": 5.64, "c": 13.794, "beta": 103.9}, "sites": [["Sc", "8f", 0.1158, 0.0784, 0.096], ["Sc", "8f", 0.2149, 0.0862, 0.404], ["Ti", "8f", 0.0597, 0.4138, 0.9216], ["Ge", "4e", 0, 0.8586, 0.25], ["Ge", "8f", 0.1366, 0.4476, 0.2491], ["C", "4c", 0.25, 0.25, 0], ["C", "8f", 0.0785, 0.2646, 0.5]], "relaxed_in": "r²SCAN", "before_relaxation": {"source": "a calculated one from the Open Quantum Materials Database", "space_group": "C2/c", "cell": {"a": 9.756, "b": 5.64, "c": 13.898, "beta": 103.78}, "sites": [["Sc", "8f", 0.1156, 0.0785, 0.095], ["Sc", "8f", 0.2155, 0.0855, 0.405], ["Ti", "8f", 0.0592, 0.4146, 0.9211], ["Ge", "4e", 0, 0.8609, 0.25], ["Ge", "8f", 0.14, 0.4403, 0.249], ["C", "4c", 0.25, 0.25, 0], ["C", "8f", 0.0789, 0.2634, 0.5001]]}}, "notes_on_the_results": {"notes": ["Through its 3 C, each Sc shares edges with 2 Sc and 1 Ti, and corners with 5 Sc (Sc–C–Sc 89 to 180°) and 4 Ti. Through its 3 C, Ti shares edges with 2 Sc and 1 Ti, and corners with 8 Sc and 1 Ti (Ti–C–Ti 180°). That count leaves out Ge.", "The formation energy is relative to hcp Sc (ferromagnetic in r²SCAN, unlike the real metal; the moments lower that metal by about 40 meV per Sc atom), ω-Ti (lower in r²SCAN than its usual form), diamond Ge and graphite.", "No lower state came from starting with parallel or opposed spins."]}, "run_times": {"relaxation_and_ground_state": ["The learned potential PET-MAD, first guess at the structure, which DFT may not use (24 atoms): 10 s on 4 vCPUs (AMD EPYC).", "r²SCAN single point, 13 runs: from 7 s (24 atoms, 120 k-points, light settings) to 2.0 min (48 atoms, 60 k-points, spin-polarised, light settings) on 16 vCPUs, summing to 7.1 min.", "r²SCAN relaxation (24 atoms, 120 k-points, 5 steps): 22 s on 16 vCPUs (Intel Xeon).", "r²SCAN single point with band energies (24 atoms, 144 k-points, bands at 164 k-points): 43 s on 16 vCPUs (Intel Xeon).", "Together these used 2.2 vCPU-hours."]}}